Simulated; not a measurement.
{"formula": "K2(HF)4(HF2)F", "space_group": "P2_1/c", "property": "phonon spectrum", "method": {"name": "harmonic phonons by finite displacements in r²SCAN", "program": "The DFT code for the forces and phonopy 4.13 for the interpolation, with our own scripts for the force constants and sums", "known_error": "In our tests of r²SCAN on insulators without moments, the highest optical frequency at Γ, without any longitudinal shift, was typically 1.3% from the measured one (91 crystals) and the entropy at 298 K 1.2% (62), with nine in ten within about 6 and 4%, but one soft polar mode was 30% too low."}, "notes": ["The force constants are from frozen waves at 8 distinct wavevectors, on a superlattice that is at least 16 Å across.", "The LO–TO splitting is from Born charges and ε∞ found by perturbation theory with r²SCAN.", "The optical frequencies at Γ are without the shift of the longitudinal modes.", "The sums over the modes are given whether or not the crystal survives to each temperature, and leave out anharmonicity and thermal expansion.", "An instability between the calculated wavevectors could be missed, as could a weak one to a uniform strain.", "The Debye temperature is that of a Debye spectrum with the same mean frequency, and can lie far from the usual one, which rests on the sound waves.", "The dispersion's lines are in the reciprocal axes of the conventional cell, and run from Γ up to the wave that doubles the primitive cell. A point with * is interpolated, which is least sure for the lowest branches, and can make a real mode imaginary. At ζ = 0 the longitudinal modes have their shift for that direction. Only the lowest and the highest modes are listed, and … stands for the rest.", "Wavevectors q are in the reciprocal axes of the conventional cell.", "The remaining notes are on the crystal's structure and ground state.", "The gap of a halide in r²SCAN is typically 25 to 35% too narrow, by our tests."], "values": {"has_imaginary_modes": false, "highest_frequency_cm-1": 3191, "optical_frequencies_at_gamma_cm-1": [45, 53, 58, 63, 66, 66, 68, 69, 70, 70, 71, 72, 74, 74, 76, 77, 80, 81, 82, 85, 85, 88, 89, 90, 92, 93, 94, 97, 97, 100, 102, 102, 103, 106, 107, 107, 112, 112, 114, 115, 117, 119, 123, 124, 124, 128, 129, 129, 132, 135, 136, 136, 137, 140, 140, 140, 142, 142, 142, 143, 144, 145, 146, 146, 150, 152, 158, 160, 161, 162, 164, 164, 168, 170, 173, 174, 175, 175, 176, 178, 178, 179, 183, 183, 184, 329, 331, 337, 339, 368, 369, 371, 375, 420, 421, 423, 430, 464, 464, 470, 476, 639, 640, 640, 640, 874, 876, 877, 879, 926, 928, 930, 931, 933, 936, 944, 944, 975, 979, 980, 982, 1007, 1012, 1014, 1018, 1041, 1042, 1066, 1066, 1119, 1120, 1125, 1127, 1163, 1165, 1165, 1166, 1206, 1208, 1211, 1213, 1324, 1325, 1326, 1327, 1381, 1414, 1430, 1537, 2160, 2175, 2176, 2236, 2719, 2726, 2738, 2742, 2960, 2961, 2987, 3006, 3116, 3118, 3138, 3188], "highest_longitudinal_frequency_at_gamma_cm-1": 3191, "frequencies_at_zone_boundary_cm-1": {"q = (1/2, 0, 0)": [31, 32, 33, 34, 54, 57, 60, 64, 66, 67, 68, 69, 70, 71, 74, 75, 76, 77, 77, 78, 82, 83, 84, 84, 86, 89, 90, 91, 94, 94, 95, 100, 100, 101, 103, 104, 105, 106, 107, 109, 111, 112, 114, 116, 119, 122, 123, 125, 126, 127, 128, 129, 136, 137, 137, 137, 139, 141, 141, 141, 142, 143, 144, 145, 146, 147, 148, 152, 159, 159, 160, 162, 163, 164, 168, 171, 172, 174, 174, 175, 175, 178, 179, 181, 183, 184, 187, 195, 330, 331, 336, 339, 371, 371, 376, 378, 420, 421, 429, 433, 464, 466, 470, 475, 640, 640, 640, 640, 876, 876, 877, 878, 926, 929, 931, 932, 932, 934, 944, 944, 973, 981, 981, 983, 1007, 1012, 1014, 1017, 1041, 1042, 1066, 1066, 1119, 1120, 1125, 1127, 1165, 1165, 1166, 1168, 1208, 1210, 1213, 1215, 1324, 1325, 1326, 1330, 1381, 1414, 1430, 1537, 2160, 2176, 2191, 2225, 2719, 2725, 2756, 2770, 2973, 2974, 3001, 3007, 3128, 3130, 3189, 3190], "q = (0, 1/2, 0)": [38, 38, 41, 41, 59, 59, 63, 63, 65, 65, 68, 68, 72, 72, 74, 74, 78, 78, 81, 81, 82, 82, 84, 84, 87, 87, 89, 89, 93, 93, 98, 98, 102, 102, 104, 104, 107, 107, 110, 110, 114, 114, 116, 116, 123, 123, 125, 125, 128, 128, 130, 130, 132, 132, 136, 136, 137, 137, 141, 141, 142, 142, 145, 145, 146, 146, 151, 151, 155, 155, 159, 159, 161, 161, 165, 165, 168, 168, 170, 170, 176, 176, 176, 176, 182, 182, 200, 200, 330, 330, 337, 337, 368, 368, 373, 373, 422, 422, 426, 426, 469, 469, 485, 485, 639, 639, 640, 640, 876, 876, 881, 881, 927, 927, 933, 933, 939, 939, 944, 944, 975, 975, 984, 984, 1011, 1011, 1018, 1018, 1041, 1041, 1065, 1065, 1119, 1119, 1126, 1126, 1171, 1171, 1177, 1177, 1206, 1206, 1210, 1210, 1325, 1325, 1326, 1326, 1397, 1397, 1481, 1481, 2183, 2183, 2275, 2275, 2722, 2722, 2740, 2740, 2962, 2962, 2999, 2999, 3118, 3118, 3155, 3155], "q = (0, 0, 1/2)": [40, 40, 43, 43, 56, 56, 65, 65, 66, 66, 70, 70, 73, 73, 74, 74, 76, 76, 78, 78, 82, 82, 83, 83, 88, 88, 92, 92, 94, 94, 96, 96, 99, 99, 105, 105, 112, 112, 112, 112, 117, 117, 119, 119, 122, 122, 123, 123, 128, 128, 130, 130, 132, 132, 133, 133, 136, 136, 138, 138, 141, 141, 142, 142, 146, 146, 149, 149, 152, 152, 162, 162, 164, 164, 166, 166, 169, 169, 175, 175, 177, 177, 177, 177, 184, 184, 192, 192, 338, 338, 346, 346, 371, 371, 374, 374, 421, 421, 425, 425, 464, 464, 473, 473, 640, 640, 640, 640, 874, 874, 877, 877, 925, 925, 927, 927, 942, 942, 948, 948, 982, 982, 990, 990, 1009, 1009, 1016, 1016, 1055, 1055, 1056, 1056, 1134, 1134, 1134, 1134, 1164, 1164, 1166, 1166, 1209, 1209, 1211, 1211, 1324, 1324, 1326, 1326, 1431, 1431, 1586, 1586, 2167, 2167, 2204, 2204, 2728, 2728, 2735, 2735, 2960, 2960, 3000, 3000, 3123, 3123, 3155, 3155], "q = (1/2, 0, 1/2)": [45, 45, 48, 48, 54, 54, 55, 55, 65, 65, 68, 68, 73, 73, 75, 75, 77, 77, 80, 80, 82, 82, 84, 84, 87, 87, 91, 91, 94, 94, 97, 97, 103, 103, 107, 107, 109, 109, 114, 114, 115, 115, 118, 118, 121, 121, 124, 124, 126, 126, 129, 129, 133, 133, 134, 134, 135, 135, 138, 138, 138, 138, 142, 142, 145, 145, 149, 149, 154, 154, 163, 163, 165, 165, 166, 166, 171, 171, 175, 175, 176, 176, 177, 177, 184, 184, 189, 189, 338, 338, 342, 342, 370, 370, 379, 379, 422, 422, 424, 424, 465, 465, 472, 472, 640, 640, 641, 641, 876, 876, 876, 876, 926, 926, 926, 926, 943, 943, 946, 946, 982, 982, 989, 989, 1009, 1009, 1016, 1016, 1055, 1055, 1055, 1055, 1134, 1134, 1135, 1135, 1165, 1165, 1166, 1166, 1210, 1210, 1211, 1211, 1323, 1323, 1326, 1326, 1446, 1446, 1531, 1531, 2173, 2173, 2199, 2199, 2732, 2732, 2742, 2742, 2980, 2980, 2991, 2991, 3130, 3130, 3151, 3151], "q = (1/2, 1/2, 0)": [45, 45, 47, 47, 50, 50, 56, 56, 64, 64, 69, 69, 72, 72, 74, 74, 77, 77, 79, 79, 83, 83, 84, 84, 89, 89, 94, 94, 97, 97, 99, 99, 101, 101, 105, 105, 108, 108, 111, 111, 114, 114, 116, 116, 119, 119, 123, 123, 128, 128, 130, 130, 132, 132, 134, 134, 138, 138, 141, 141, 142, 142, 144, 144, 147, 147, 153, 153, 154, 154, 158, 158, 160, 160, 166, 166, 170, 170, 171, 171, 176, 176, 179, 179, 182, 182, 195, 195, 331, 331, 337, 337, 372, 372, 373, 373, 421, 421, 427, 427, 471, 471, 479, 479, 640, 640, 640, 640, 878, 878, 879, 879, 928, 928, 933, 933, 939, 939, 943, 943, 975, 975, 984, 984, 1011, 1011, 1016, 1016, 1041, 1041, 1065, 1065, 1119, 1119, 1126, 1126, 1172, 1172, 1174, 1174, 1208, 1208, 1210, 1210, 1325, 1325, 1326, 1326, 1397, 1397, 1481, 1481, 2204, 2204, 2220, 2220, 2721, 2721, 2758, 2758, 2983, 2983, 2988, 2988, 3140, 3140, 3143, 3143], "q = (0, 1/2, 1/2)": [50, 50, 53, 53, 55, 55, 56, 56, 67, 67, 68, 68, 75, 75, 75, 75, 78, 78, 80, 80, 83, 83, 87, 87, 89, 89, 91, 91, 95, 95, 96, 96, 103, 103, 106, 106, 113, 113, 114, 114, 116, 116, 119, 119, 120, 120, 121, 121, 124, 124, 128, 128, 130, 130, 131, 131, 137, 137, 137, 137, 140, 140, 143, 143, 147, 147, 147, 147, 154, 154, 156, 156, 164, 164, 166, 166, 170, 170, 172, 172, 178, 178, 178, 178, 186, 186, 187, 187, 338, 338, 341, 341, 371, 371, 373, 373, 423, 423, 424, 424, 472, 472, 475, 475, 640, 640, 640, 640, 876, 876, 879, 879, 925, 925, 927, 927, 943, 943, 946, 946, 982, 982, 986, 986, 1013, 1013, 1015, 1015, 1055, 1055, 1055, 1055, 1134, 1134, 1134, 1134, 1171, 1171, 1172, 1172, 1208, 1208, 1208, 1208, 1325, 1325, 1325, 1325, 1465, 1465, 1490, 1490, 2202, 2202, 2221, 2221, 2728, 2728, 2734, 2734, 2961, 2961, 3001, 3001, 3121, 3121, 3149, 3149], "q = (1/2, 1/2, 1/2)": [51, 51, 54, 54, 57, 57, 57, 57, 62, 62, 64, 64, 69, 69, 70, 70, 80, 80, 82, 82, 83, 83, 88, 88, 92, 92, 92, 92, 99, 99, 100, 100, 106, 106, 107, 107, 110, 110, 114, 114, 115, 115, 117, 117, 121, 121, 125, 125, 126, 126, 127, 127, 131, 131, 133, 133, 136, 136, 137, 137, 138, 138, 139, 139, 145, 145, 151, 151, 153, 153, 154, 154, 164, 164, 167, 167, 171, 171, 172, 172, 177, 177, 178, 178, 186, 186, 186, 186, 338, 338, 340, 340, 370, 370, 377, 377, 423, 423, 424, 424, 472, 472, 474, 474, 640, 640, 641, 641, 877, 877, 877, 877, 926, 926, 927, 927, 943, 943, 945, 945, 981, 981, 986, 986, 1012, 1012, 1014, 1014, 1055, 1055, 1055, 1055, 1133, 1133, 1135, 1135, 1171, 1171, 1172, 1172, 1208, 1208, 1209, 1209, 1324, 1324, 1325, 1325, 1454, 1454, 1489, 1489, 2197, 2197, 2214, 2214, 2735, 2735, 2737, 2737, 2983, 2983, 2984, 2984, 3136, 3136, 3137, 3137]}, "dispersion_cm-1": {"(ζ, 0, 0)": {"ζ = 0": [0, 0, 0, 45, 53, 58, 63, 66, 66, 68, 69, 70, 70, 71, 72, 74, 75, 76, "…", 3006, 3119, 3138, 3188, 3191], "ζ = 1/4*": [17, 17, 33, 42, 46, 57, 62, 64, 67, 68, 69, 69, 71, 72, 72, "…", 3007, 3122, 3135, 3188, 3191], "ζ = 1/2": [31, 32, 33, 34, 54, 57, 60, 64, 66, 67, 68, 69, 70, 71, 74, "…", 3007, 3128, 3130, 3189, 3190]}, "(0, ζ, 0)": {"ζ = 0": [0, 0, 0, 45, 53, 58, 63, 66, 66, 68, 69, 70, 70, 72, 72, 74, 74, 76, 77, "…", 3006, 3116, 3121, 3138, 3188], "ζ = 1/4*": [20, 21, 35, 48, 55, 57, 59, 63, 67, 68, 70, 70, 71, 72, 72, "…", 3005, 3117, 3120, 3142, 3177], "ζ = 1/2": [38, 38, 41, 41, 59, 59, 63, 63, 65, 65, 68, 68, 72, 72, 74, 74, 78, 78, 81, 81, 82, 82, 84, 84, 87, 87, 89, 89, 93, 93, "…", 2740, 2740, 2962, 2962, 2999, 2999, 3118, 3118, 3155, 3155]}, "(0, 0, ζ)": {"ζ = 0": [0, 0, 0, 45, 53, 58, 63, 66, 66, 68, 69, 70, 71, 71, 72, 74, 74, "…", 3006, 3119, 3127, 3138, 3188], "ζ = 1/4*": [22, 22, 40, 49, 55, 59, 60, 63, 64, 65, 66, 70, 72, 72, 74, "…", 3005, 3120, 3126, 3141, 3177], "ζ = 1/2": [40, 40, 43, 43, 56, 56, 65, 65, 67, 67, 70, 70, 73, 73, 74, 74, 76, 76, 77, 77, 82, 82, 83, 83, 88, 88, 92, 92, 94, 94, "…", 2735, 2735, 2960, 2960, 3000, 3000, 3123, 3123, 3155, 3155]}}, "density_of_states": {"bin_width_cm-1": 200, "percent_of_modes": [52, 5, 5, 2, 10, 10, 5, 2, 0, 0, 1, 1, 0, 2, 2, 3]}, "mean_frequency_cm-1": 666, "mean_frequency_by_element_cm-1": {"K": 123, "H": 1485, "F": 237}, "debye_temperature_of_the_mean_frequency_K": 1279, "widest_gap_cm-1": 524, "branch_groups": [{"branches": 88, "range_cm-1": [0, 207], "kinetic_energy_percent": {"F": 71, "K": 27}}, {"branches": 4, "range_cm-1": [329, 351], "kinetic_energy_percent": {"F": 94}}, {"branches": 4, "range_cm-1": [368, 383], "kinetic_energy_percent": {"F": 94}}, {"branches": 4, "range_cm-1": [420, 433], "kinetic_energy_percent": {"F": 95}}, {"branches": 4, "range_cm-1": [464, 490], "kinetic_energy_percent": {"F": 94}}, {"branches": 4, "range_cm-1": [639, 642], "kinetic_energy_percent": {"F": 97}}, {"branches": 4, "range_cm-1": [874, 885], "kinetic_energy_percent": {"H": 97}}, {"branches": 8, "range_cm-1": [925, 960], "kinetic_energy_percent": {"H": 97}}, {"branches": 4, "range_cm-1": [973, 996], "kinetic_energy_percent": {"H": 97}}, {"branches": 4, "range_cm-1": [1007, 1019], "kinetic_energy_percent": {"H": 97}}, {"branches": 4, "range_cm-1": [1041, 1066], "kinetic_energy_percent": {"H": 98}}, {"branches": 4, "range_cm-1": [1118, 1141], "kinetic_energy_percent": {"H": 97}}, {"branches": 4, "range_cm-1": [1163, 1181], "kinetic_energy_percent": {"H": 97}}, {"branches": 4, "range_cm-1": [1206, 1216], "kinetic_energy_percent": {"H": 97}}, {"branches": 4, "range_cm-1": [1323, 1331], "kinetic_energy_percent": {"H": 97}}, {"branches": 4, "range_cm-1": [1381, 1635], "kinetic_energy_percent": {"H": 96}}, {"branches": 4, "range_cm-1": [2159, 2310], "kinetic_energy_percent": {"H": 93}}, {"branches": 4, "range_cm-1": [2719, 2783], "kinetic_energy_percent": {"H": 95}}, {"branches": 4, "range_cm-1": [2959, 3010], "kinetic_energy_percent": {"H": 95}}, {"branches": 4, "range_cm-1": [3116, 3191], "kinetic_energy_percent": {"H": 95}}], "zero_point_energy_meV_per_atom": 124.0, "vibrational_free_energy_meV_per_atom": {"50 K": 123, "100 K": 120, "200 K": 107, "298 K": 86, "600 K": -7, "1000 K": -178}, "vibrational_entropy_J_per_K_mol_atoms": {"50 K": 3.0, "100 K": 8.7, "200 K": 17.2, "298 K": 23.1, "600 K": 35.5, "1000 K": 46.1}, "isochoric_heat_capacity_J_per_K_mol_atoms": {"50 K": 5.8, "100 K": 10.5, "200 K": 13.8, "298 K": 15.7, "600 K": 19.6, "1000 K": 22.0}, "isochoric_specific_heat_at_298_K_J_per_g_K": 1.02, "mean_on_site_force_constant_N_per_m": {"K": 44, "H": 169, "F": 183}, "rms_displacement_along_one_axis_at_298_K_Å": {"K": 0.162, "H": 0.196, "F": 0.188}, "rms_displacement_along_one_axis_at_0_K_Å": {"K": 0.066, "H": 0.132, "F": 0.084}, "rms_displacement_by_axis_at_298_K_Å": {"K": {"a": 0.168, "b": 0.166, "c": 0.15}, "H": {"a": 0.19, "b": 0.202, "c": 0.197}, "F": {"a": 0.178, "b": 0.198, "c": 0.187}}}, "structure": {"cell": {"a": 9.928, "b": 8.264, "c": 8.253, "beta": 101.79}, "sites": [["K", "4e", -0.0029, 0.2493, -0.001], ["K", "4e", 0.4625, 0.734, 0.3653], ["H", "4e", 0.1514, 0.4949, 0.7892], ["H", "4e", 0.1588, 0.5295, 0.2887], ["H", "4e", 0.2879, 0.5174, 0.0246], ["H", "4e", 0.2691, 0.1991, 0.8171], ["H", "4e", 0.2848, 0.5212, 0.62], ["F", "4e", 0.1501, 0.0049, 0.4247], ["F", "4e", 0.1435, 0.1266, 0.7844], ["F", "4e", 0.1506, 0.0048, 0.1492], ["F", "4e", 0.1674, 0.6531, 0.2913], ["F", "4e", 0.3605, 0.2538, 0.8416], ["F", "4e", 0.378, 0.5469, 0.6056], ["F", "4e", 0.3798, 0.5422, 0.0858]], "relaxed_in": "r²SCAN", "starting_structure": "a measured one from the Crystallography Open Database"}, "ground_state": {"method": "r²SCAN", "program": "dft", "energy_above_hull_meV_per_atom": 0, "magnetic_order": "none"}, "notes_on_the_results": {"notes": ["The zone's boundary is listed only where a wave doubles the cell. The softest mode there has 64% of its kinetic energy on F and 33% on K, and moves the atoms mostly along b."]}, "run_times": {"this_property": ["r²SCAN single point, 382 runs: from 7 s (56 atoms, 16 k-points) to 77 s (112 atoms, 8 k-points) on 16 vCPUs, summing to 2.5 h.", "r²SCAN DFPT permittivity and Born charges with their ground state (56 atoms, 18 k-points, further k-points of its own for the field's response): 37 s on 16 vCPUs (Intel Xeon).", "phonopy, phonon spectrum and thermal properties from given force constants (56 atoms): 55 s on 4 vCPUs (Intel Xeon).", "phonopy, phonon density of states from given force constants (56 atoms): 6 s on 4 vCPUs (Intel Xeon).", "phonopy, phonon dispersion from given force constants (56 atoms): 4 s on 4 vCPUs (Intel Xeon).", "Together these used 40 vCPU-hours."]}}